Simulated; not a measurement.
{"material": "amorphous Al₀.₅Si₀.₅O₁.₀₇N₀.₄₆ on Ga₂AsP", "family": "amorphous insulators on silicon, germanium and other cubic channels", "design": {"channel": "Ga2AsP", "host": "Si", "guest": "Al", "share": 0.5, "nitrogen": 0.3}, "what": "one periodic stack of amorphous Al₀.₅Si₀.₅O₁.₀₇N₀.₄₆ and Ga₂AsP(001), with two interfaces", "formula": "Al30Ga48As20N30O72P20Si30", "method": "A stack is periodic, with two abrupt interfaces on Ga₂AsP(001), and has no native oxide, interlayer, hydrogen or fixed charge. Both of the channel's faces end in Ga. The insulator has just enough extra anions to take the electrons of the faces' cut bonds. The channel is an unstrained, ordered cell of eight atoms, and not a random alloy. The insulator was melted and quenched between the faces by the learned potential PET-MAD, with every mass set to 25 u, under restraints that keep the channel whole, its back bonds free of anions, the anions apart and the film unpolarised. Then r²SCAN relaxed it for up to about eight steps at one k-point, with the channel's inner planes held, and lined up the two sides by the potentials at their atoms. The insulator's edges are medians over 6 cells of the glass alone, which PET-MAD quenched and r²SCAN relaxed. They are from PBE0 with 1/ε∞ of exact exchange, in one snapshot of PET-MAD's zero-point and 300 K vibrations. The channel's edges are HSE06's at r²SCAN's lattice, with the valence edge raised as spin–orbit coupling raises r²SCAN's. The code is our DFT code, but for the channel's lattice and spin–orbit shift and the glass's ε∞, which are VASP's.", "check_against_measurements": {"summary": "This method failed its check, against internal photoemission from one group on 12 channels and photoemission from seven groups on silicon. Between channels, a change in the insulator's conduction edge over the channel's valence edge was 0.68 eV off (root mean square), where 0.5 was allowed and predicting no change gives 0.70. A change of insulator was 0.69 eV off for electrons, against 0.64, and 0.87 for holes, against 0.92. Without silica, both were about twice as far off as predicting no change. Against internal photoemission, the conduction edges of insulators other than silica lay 0.5 eV too low on silicon, on average, and 0.5 eV too high on germanium. Barriers for holes were 0.7 eV too high on average, and Al₂O₃'s and HfO₂'s on silicon 0.9 to 2.3 eV too high. Nine of the alloy channels weren't compared, SiGe among them. The channel's gap, which the barrier for electrons subtracts, is unchecked, as are the density, the permittivity and the bonds.", "properties": {}}, "caveats": ["The potential feels no long-range field, and it sets where the ions near the interface end up, and so the interface's dipole. Melting eight pairs again in r²SCAN moved their mean barriers by up to 0.7 eV, and the standard errors leave that out.", "A stack has a gap if r²SCAN gives it over 0.3 eV at its one k-point. The others are averaged in, and the mean is unsound if they are the majority.", "By our own rule, a cell is partly crystallised if its cations' strongest Bragg peak is over half a perfect crystal's. Glassy ones have 0.15 to 0.4 of it, and some lie between.", "The hybrid's gaps of these glasses can miss those of real films by about 2 eV either way. Silica's is 9.9 eV against a measured 8.9 (Afanas'ev and Stesmans, 2000)."], "this_stack": {"electron_barrier_ev": 1.745, "hole_barrier_ev": 2.855, "r2scan_gap_at_one_k_point_ev": 1.852}, "mean_of_all_stacks": {"electron_barrier_ev": 2.477, "hole_barrier_ev": 2.123, "percent_with_a_gap": 90.0}, "partly_crystallised": false, "strongest_bragg_peak_of_the_cations": 0.211, "mean_atom_of_the_channel_faces": {"bonds_to_insulator_anions": 1.875, "bonds_to_insulator_cations": 0.125, "bonds_along_the_face": 0.0, "share_with_under_four_bonds": 0.188}, "largest_force_left_ev_angstrom": 0.052, "quench_ps": 13.8, "structure_from_learned_potential": {"lattice_angstrom": [[11.115, 0.0, 0.0], [0.0, 11.115, 0.0], [0.0, 0.0, 31.398]], "sites_fractional": [["Ga", 0.978, 0.9993, 0.4375], ["Ga", 0.185, 0.2249, 0.4469], ["Ga", 0.0081, 0.5273, 0.438], ["Ga", 0.2311, 0.7279, 0.4473], ["Ga", 0.5221, 0.0389, 0.4399], ["Ga", 0.7334, 0.2465, 0.4549], ["Ga", 0.4801, 0.4745, 0.4305], ["Ga", 0.751, 0.7737, 0.4454], ["P", 0.1109, 0.3711, 0.3997], ["As", 0.3588, 0.1311, 0.4003], ["P", 0.1253, 0.8763, 0.4023], ["As", 0.3759, 0.6354, 0.3984], ["P", 0.6325, 0.3685, 0.3998], ["As", 0.8592, 0.1388, 0.3984], ["P", 0.6181, 0.8813, 0.4006], ["As", 0.8648, 0.639, 0.3972], ["Ga", 0.9993, 0.2476, 0.3536], ["Ga", 0.2456, 0.997, 0.3551], ["Ga", 0.0051, 0.7536, 0.3548], ["Ga", 0.2439, 0.4976, 0.3559], ["Ga", 0.5007, 0.2466, 0.3546], ["Ga", 0.7432, 0.002, 0.3546], ["Ga", 0.5072, 0.7539, 0.3537], ["Ga", 0.7463, 0.5024, 0.3546], ["P", 0.125, 0.125, 0.3098], ["As", 0.375, 0.375, 0.3098], ["P", 0.125, 0.625, 0.3098], ["As", 0.375, 0.875, 0.3098], ["P", 0.625, 0.125, 0.3098], ["As", 0.875, 0.375, 0.3098], ["P", 0.625, 0.625, 0.3098], ["As", 0.875, 0.875, 0.3098], ["Ga", 0.0044, 0.0, 0.2655], ["Ga", 0.2456, 0.25, 0.2655], ["Ga", 0.0044, 0.5, 0.2655], ["Ga", 0.2456, 0.75, 0.2655], ["Ga", 0.5044, 0.0, 0.2655], ["Ga", 0.7456, 0.25, 0.2655], ["Ga", 0.5044, 0.5, 0.2655], ["Ga", 0.7456, 0.75, 0.2655], ["P", 0.125, 0.375, 0.2213], ["As", 0.375, 0.125, 0.2213], ["P", 0.125, 0.875, 0.2213], ["As", 0.375, 0.625, 0.2213], ["P", 0.625, 0.375, 0.2213], ["As", 0.875, 0.125, 0.2213], ["P", 0.625, 0.875, 0.2213], ["As", 0.875, 0.625, 0.2213], ["Ga", 0.0044, 0.25, 0.177], ["Ga", 0.2456, 0.0, 0.177], ["Ga", 0.0044, 0.75, 0.177], ["Ga", 0.2456, 0.5, 0.177], ["Ga", 0.5044, 0.25, 0.177], ["Ga", 0.7456, 0.0, 0.177], ["Ga", 0.5044, 0.75, 0.177], ["Ga", 0.7456, 0.5, 0.177], ["P", 0.125, 0.125, 0.1328], ["As", 0.375, 0.375, 0.1328], ["P", 0.125, 0.625, 0.1328], ["As", 0.375, 0.875, 0.1328], ["P", 0.625, 0.125, 0.1328], ["As", 0.875, 0.375, 0.1328], ["P", 0.625, 0.625, 0.1328], ["As", 0.875, 0.875, 0.1328], ["Ga", 0.0057, 0.9963, 0.0884], ["Ga", 0.2617, 0.2379, 0.0863], ["Ga", 0.0208, 0.4898, 0.0885], ["Ga", 0.2391, 0.7503, 0.0864], ["Ga", 0.5065, 0.0039, 0.088], ["Ga", 0.7527, 0.2455, 0.0895], ["Ga", 0.5023, 0.5017, 0.089], ["Ga", 0.7548, 0.7452, 0.0893], ["P", 0.1508, 0.3757, 0.0416], ["As", 0.3895, 0.1172, 0.0374], ["P", 0.1117, 0.87, 0.0407], ["As", 0.3741, 0.6255, 0.0431], ["P", 0.6316, 0.3732, 0.0484], ["As", 0.8867, 0.128, 0.0428], ["P", 0.6447, 0.8862, 0.049], ["As", 0.8929, 0.6167, 0.0461], ["Ga", 0.0642, 0.2119, 0.0086], ["Ga", 0.243, 0.987, 0.9968], ["Ga", 0.9723, 0.7501, 0.9924], ["Ga", 0.293, 0.4764, 0.9925], ["Ga", 0.5466, 0.2484, 0.997], ["Ga", 0.753, 0.0075, 0.9977], ["Ga", 0.5259, 0.7511, 0.0126], ["Ga", 0.7403, 0.5114, 0.009], ["Al", 0.7013, 0.6979, 0.9469], ["Al", 0.7085, 0.1617, 0.928], ["Si", 0.1803, 0.8904, 0.7762], ["Si", 0.1454, 0.3549, 0.6535], ["Al", 0.1094, 0.5521, 0.9179], ["O", 0.1437, 0.0289, 0.6355], ["N", 0.7591, 0.1118, 0.6268], ["N", 0.1731, 0.9934, 0.7353], ["N", 0.5417, 0.4774, 0.892], ["Al", 0.0465, 0.712, 0.8382], ["O", 0.352, 0.115, 0.6769], ["O", 0.5422, 0.7893, 0.9557], ["O", 0.487, 0.2719, 0.531], ["Si", 0.1457, 0.8728, 0.6261], ["Al", 0.4211, 0.8391, 0.9251], ["O", 0.4175, 0.7021, 0.886], ["O", 0.3658, 0.3183, 0.732], ["N", 0.291, 0.4324, 0.6555], ["Al", 0.8289, 0.1471, 0.7584], ["Al", 0.2311, 0.3472, 0.7676], ["O", 0.2358, 0.0545, 0.8841], ["O", 0.1749, 0.4937, 0.7558], ["Al", 0.7922, 0.2143, 0.6698], ["O", 0.407, 0.1308, 0.8313], ["N", 0.6152, 0.3042, 0.9416], ["Si", 0.4588, 0.0342, 0.7024], ["O", 0.9484, 0.3585, 0.8415], ["Si", 0.165, 0.1271, 0.5939], ["O", 0.6, 0.9486, 0.8117], ["Al", 0.1115, 0.0884, 0.9201], ["N", 0.7531, 0.3743, 0.6746], ["Si", 0.6478, 0.8405, 0.7729], ["Al", 0.8802, 0.9045, 0.9121], ["O", 0.7514, 0.899, 0.5568], ["Si", 0.1501, 0.8271, 0.9251], ["O", 0.9249, 0.7179, 0.7098], ["O", 0.0194, 0.8108, 0.6367], ["O", 0.7827, 0.3293, 0.5024], ["O", 0.9267, 0.5836, 0.8076], ["O", 0.6055, 0.1019, 0.5662], ["Si", 0.0907, 0.0857, 0.772], ["Si", 0.3613, 0.3319, 0.5131], ["Si", 0.9909, 0.1629, 0.523], ["Al", 0.401, 0.5446, 0.6922], ["O", 0.8121, 0.5297, 0.7295], ["O", 0.4598, 0.9654, 0.8978], ["Si", 0.2161, 0.6301, 0.7662], ["O", 0.8588, 0.1083, 0.5314], ["Al", 0.8608, 0.8412, 0.5159], ["O", 0.9245, 0.5094, 0.4859], ["N", 0.3155, 0.9115, 0.8065], ["Si", 0.6172, 0.3937, 0.6471], ["O", 0.8664, 0.9005, 0.4634], ["Si", 0.399, 0.2794, 0.8407], ["O", 0.5348, 0.512, 0.6598], ["Al", 0.5916, 0.1372, 0.6236], ["N", 0.0157, 0.3153, 0.5312], ["Si", 0.7578, 0.5633, 0.5938], ["O", 0.4719, 0.5469, 0.7424], ["Al", 0.7174, 0.9735, 0.6815], ["N", 0.0981, 0.9824, 0.8137], ["Si", 0.3453, 0.7846, 0.6904], ["Al", 0.3735, 0.285, 0.6745], ["O", 0.0319, 0.1938, 0.8934], ["O", 0.2941, 0.0943, 0.5718], ["O", 0.8152, 0.0321, 0.9407], ["O", 0.2975, 0.3541, 0.8182], ["Al", 0.8648, 0.6662, 0.7589], ["O", 0.3952, 0.418, 0.4735], ["N", 0.388, 0.6275, 0.5864], ["O", 0.7696, 0.5343, 0.9504], ["O", 0.0672, 0.087, 0.5588], ["N", 0.2736, 0.8672, 0.9529], ["O", 0.2109, 0.9757, 0.5015], ["O", 0.5221, 0.7649, 0.7719], ["Si", 0.7489, 0.392, 0.7385], ["Al", 0.3799, 0.7368, 0.546], ["O", 0.5554, 0.5869, 0.823], ["Si", 0.4827, 0.3639, 0.9239], ["Si", 0.6993, 0.0356, 0.8413], ["O", 0.2823, 0.6778, 0.7197], ["O", 0.7439, 0.4281, 0.7936], ["Al", 0.7766, 0.7687, 0.8498], ["N", 0.1168, 0.514, 0.5842], ["Al", 0.4999, 0.2624, 0.7578], ["O", 0.7963, 0.857, 0.6564], ["O", 0.6145, 0.3432, 0.7368], ["O", 0.7585, 0.4726, 0.8645], ["N", 0.1172, 0.7433, 0.7819], ["O", 0.0414, 0.9361, 0.9229], ["N", 0.4881, 0.0995, 0.749], ["Si", 0.2155, 0.95, 0.8465], ["O", 0.2064, 0.8501, 0.581], ["N", 0.1439, 0.272, 0.6064], ["Si", 0.8925, 0.4116, 0.5206], ["N", 0.283, 0.3975, 0.5512], ["N", 0.271, 0.2145, 0.4966], ["O", 0.9262, 0.7652, 0.8702], ["O", 0.0125, 0.4305, 0.9181], ["O", 0.8371, 0.7966, 0.9554], ["Al", 0.2849, 0.5078, 0.5956], ["N", 0.6582, 0.6782, 0.5881], ["N", 0.1551, 0.12, 0.9736], ["N", 0.6696, 0.7039, 0.8883], ["O", 0.1638, 0.2439, 0.6877], ["Al", 0.6188, 0.4389, 0.8336], ["N", 0.4015, 0.2653, 0.8942], ["O", 0.5142, 0.8139, 0.539], ["O", 0.7825, 0.9304, 0.8643], ["O", 0.0727, 0.7064, 0.9434], ["O", 0.2693, 0.7526, 0.5063], ["Si", 0.8982, 0.757, 0.6609], ["O", 0.1449, 0.2183, 0.7752], ["Si", 0.5452, 0.1428, 0.5202], ["O", 0.6347, 0.1094, 0.9785], ["O", 0.4418, 0.6985, 0.6674], ["N", 0.3283, 0.6352, 0.8033], ["Al", 0.1959, 0.0866, 0.6894], ["O", 0.1405, 0.6011, 0.4554], ["O", 0.0046, 0.823, 0.5311], ["Al", 0.2802, 0.6802, 0.8558], ["Al", 0.3956, 0.0994, 0.8885], ["Al", 0.7205, 0.4174, 0.918], ["Al", 0.4446, 0.0091, 0.7957], ["Si", 0.6543, 0.7773, 0.5455], ["Al", 0.5189, 0.6353, 0.619], ["Si", 0.4665, 0.6342, 0.7827], ["O", 0.8579, 0.2964, 0.7431], ["Si", 0.8595, 0.4626, 0.8258], ["N", 0.8673, 0.6126, 0.635], ["N", 0.0126, 0.4344, 0.6556], ["Si", 0.2968, 0.0781, 0.519], ["O", 0.242, 0.8363, 0.6611], ["N", 0.7634, 0.7589, 0.7916], ["O", 0.0379, 0.1307, 0.4735], ["O", 0.7603, 0.1178, 0.806], ["O", 0.9607, 0.0766, 0.7524], ["O", 0.6676, 0.9016, 0.7283], ["Si", 0.9603, 0.3165, 0.8922], ["O", 0.5604, 0.019, 0.6633], ["N", 0.5253, 0.2721, 0.6469], ["O", 0.7608, 0.1089, 0.7091], ["N", 0.6249, 0.1302, 0.4749], ["O", 0.6525, 0.6494, 0.9999], ["Si", 0.1352, 0.3715, 0.5614], ["O", 0.4385, 0.0422, 0.5088], ["O", 0.2436, 0.5308, 0.9424], ["O", 0.1388, 0.5965, 0.8643], ["O", 0.5239, 0.3207, 0.8141], ["Si", 0.5457, 0.6264, 0.8771], ["Al", 0.8751, 0.4918, 0.6787], ["Si", 0.9827, 0.5165, 0.6079], ["N", 0.8731, 0.4901, 0.5686], ["N", 0.7353, 0.7334, 0.5027], ["Al", 0.7656, 0.0549, 0.5718], ["O", 0.665, 0.4489, 0.6019], ["O", 0.4205, 0.3829, 0.9718], ["N", 0.1853, 0.8133, 0.8718], ["Al", 0.1532, 0.8502, 0.5284], ["O", 0.6465, 0.1195, 0.8781], ["O", 0.4073, 0.8993, 0.7116], ["O", 0.8258, 0.2884, 0.9132]]}, "structure_after_r2scan": {"lattice_angstrom": [[11.115, 0.0, 0.0], [0.0, 11.115, 0.0], [0.0, 0.0, 31.398]], "sites_fractional": [["Ga", 0.9763, 0.9995, 0.4376], ["Ga", 0.1831, 0.223, 0.4477], ["Ga", 0.0076, 0.5248, 0.4375], ["Ga", 0.2303, 0.733, 0.4455], ["Ga", 0.5232, 0.0399, 0.4399], ["Ga", 0.7336, 0.2478, 0.4531], ["Ga", 0.477, 0.4737, 0.4311], ["Ga", 0.7499, 0.7741, 0.4445], ["P", 0.1098, 0.3676, 0.3999], ["As", 0.3581, 0.1312, 0.401], ["P", 0.1231, 0.879, 0.402], ["As", 0.3802, 0.6385, 0.3987], ["P", 0.6286, 0.3688, 0.3993], ["As", 0.8593, 0.139, 0.398], ["P", 0.6178, 0.8834, 0.4001], ["As", 0.8622, 0.6368, 0.3976], ["Ga", 0.9996, 0.2467, 0.3532], ["Ga", 0.2456, 0.998, 0.355], ["Ga", 0.0045, 0.7519, 0.3552], ["Ga", 0.2439, 0.4989, 0.3575], ["Ga", 0.4994, 0.2461, 0.3546], ["Ga", 0.7435, 0.0023, 0.3543], ["Ga", 0.5091, 0.7548, 0.3533], ["Ga", 0.7443, 0.5013, 0.3544], ["P", 0.125, 0.125, 0.3098], ["As", 0.375, 0.375, 0.3098], ["P", 0.125, 0.625, 0.3098], ["As", 0.375, 0.875, 0.3098], ["P", 0.625, 0.125, 0.3098], ["As", 0.875, 0.375, 0.3098], ["P", 0.625, 0.625, 0.3098], ["As", 0.875, 0.875, 0.3098], ["Ga", 0.0044, 0.0, 0.2655], ["Ga", 0.2456, 0.25, 0.2655], ["Ga", 0.0044, 0.5, 0.2655], ["Ga", 0.2456, 0.75, 0.2655], ["Ga", 0.5044, 0.0, 0.2655], ["Ga", 0.7456, 0.25, 0.2655], ["Ga", 0.5044, 0.5, 0.2655], ["Ga", 0.7456, 0.75, 0.2655], ["P", 0.125, 0.375, 0.2213], ["As", 0.375, 0.125, 0.2213], ["P", 0.125, 0.875, 0.2213], ["As", 0.375, 0.625, 0.2213], ["P", 0.625, 0.375, 0.2213], ["As", 0.875, 0.125, 0.2213], ["P", 0.625, 0.875, 0.2213], ["As", 0.875, 0.625, 0.2213], ["Ga", 0.0044, 0.25, 0.177], ["Ga", 0.2456, 0.0, 0.177], ["Ga", 0.0044, 0.75, 0.177], ["Ga", 0.2456, 0.5, 0.177], ["Ga", 0.5044, 0.25, 0.177], ["Ga", 0.7456, 0.0, 0.177], ["Ga", 0.5044, 0.75, 0.177], ["Ga", 0.7456, 0.5, 0.177], ["P", 0.125, 0.125, 0.1328], ["As", 0.375, 0.375, 0.1328], ["P", 0.125, 0.625, 0.1328], ["As", 0.375, 0.875, 0.1328], ["P", 0.625, 0.125, 0.1328], ["As", 0.875, 0.375, 0.1328], ["P", 0.625, 0.625, 0.1328], ["As", 0.875, 0.875, 0.1328], ["Ga", 0.0044, 0.9976, 0.0881], ["Ga", 0.2595, 0.2379, 0.0861], ["Ga", 0.0196, 0.4907, 0.0883], ["Ga", 0.2372, 0.7497, 0.0863], ["Ga", 0.506, 0.0043, 0.0879], ["Ga", 0.7511, 0.246, 0.0892], ["Ga", 0.5007, 0.5024, 0.0887], ["Ga", 0.7536, 0.7446, 0.0889], ["P", 0.147, 0.3743, 0.0414], ["As", 0.3835, 0.1131, 0.0366], ["P", 0.1053, 0.8659, 0.0407], ["As", 0.369, 0.6237, 0.0424], ["P", 0.6257, 0.3698, 0.0478], ["As", 0.8834, 0.1278, 0.0418], ["P", 0.6424, 0.8847, 0.0486], ["As", 0.8876, 0.6127, 0.0452], ["Ga", 0.0611, 0.211, 0.0076], ["Ga", 0.2334, 0.9813, 0.9962], ["Ga", 0.9612, 0.7465, 0.9911], ["Ga", 0.284, 0.4751, 0.9918], ["Ga", 0.5399, 0.2418, 0.9971], ["Ga", 0.7509, 0.0039, 0.9971], ["Ga", 0.5214, 0.7496, 0.0129], ["Ga", 0.7327, 0.5082, 0.008], ["Al", 0.6892, 0.6938, 0.9461], ["Al", 0.6974, 0.1559, 0.9278], ["Si", 0.1653, 0.8853, 0.7753], ["Si", 0.1358, 0.3549, 0.6542], ["Al", 0.0957, 0.5461, 0.9174], ["O", 0.1352, 0.0281, 0.6365], ["N", 0.7525, 0.1118, 0.6294], ["N", 0.1544, 0.9904, 0.7351], ["N", 0.5324, 0.4682, 0.891], ["Al", 0.035, 0.7071, 0.8377], ["O", 0.3377, 0.1161, 0.6763], ["O", 0.5321, 0.7818, 0.9552], ["O", 0.4862, 0.275, 0.5304], ["Si", 0.1285, 0.8729, 0.6265], ["Al", 0.4097, 0.8295, 0.9247], ["O", 0.405, 0.6907, 0.8858], ["O", 0.353, 0.3128, 0.7317], ["N", 0.2821, 0.4323, 0.656], ["Al", 0.8086, 0.1378, 0.759], ["Al", 0.2168, 0.3397, 0.7665], ["O", 0.2237, 0.0478, 0.8833], ["O", 0.1607, 0.4867, 0.755], ["Al", 0.7827, 0.2119, 0.675], ["O", 0.3959, 0.1236, 0.8308], ["N", 0.6016, 0.2968, 0.9415], ["Si", 0.4433, 0.0313, 0.7009], ["O", 0.9379, 0.3541, 0.8415], ["Si", 0.1615, 0.1249, 0.5947], ["O", 0.5863, 0.9431, 0.8109], ["Al", 0.1005, 0.0833, 0.9197], ["N", 0.7398, 0.3753, 0.6745], ["Si", 0.6324, 0.8333, 0.7721], ["Al", 0.8697, 0.8994, 0.9109], ["O", 0.7469, 0.8993, 0.5566], ["Si", 0.1392, 0.8211, 0.9244], ["O", 0.91, 0.7178, 0.709], ["O", 0.9975, 0.8184, 0.6353], ["O", 0.7892, 0.3384, 0.4977], ["O", 0.9131, 0.5787, 0.8069], ["O", 0.6046, 0.1051, 0.5663], ["Si", 0.0732, 0.0795, 0.7728], ["Si", 0.3584, 0.3327, 0.5135], ["Si", 0.9875, 0.162, 0.5238], ["Al", 0.3903, 0.5433, 0.6911], ["O", 0.8039, 0.5245, 0.7295], ["O", 0.4445, 0.9544, 0.8961], ["Si", 0.2025, 0.6229, 0.7657], ["O", 0.8547, 0.1102, 0.5332], ["Al", 0.8565, 0.8452, 0.5148], ["O", 0.9452, 0.5182, 0.4895], ["N", 0.3009, 0.9065, 0.8051], ["Si", 0.6075, 0.3937, 0.6454], ["O", 0.8602, 0.9037, 0.4619], ["Si", 0.3861, 0.2719, 0.8404], ["O", 0.5259, 0.5129, 0.6582], ["Al", 0.5857, 0.1374, 0.6238], ["N", 0.0139, 0.3134, 0.5317], ["Si", 0.7506, 0.5614, 0.5924], ["O", 0.4629, 0.5425, 0.7411], ["Al", 0.6992, 0.9676, 0.6812], ["N", 0.0842, 0.9752, 0.8138], ["Si", 0.3276, 0.7792, 0.689], ["Al", 0.3662, 0.2849, 0.6737], ["O", 0.0185, 0.1884, 0.8935], ["O", 0.2914, 0.0935, 0.573], ["O", 0.8076, 0.0282, 0.9394], ["O", 0.2844, 0.3446, 0.817], ["Al", 0.8528, 0.663, 0.7581], ["O", 0.3884, 0.4205, 0.4737], ["N", 0.3827, 0.626, 0.5843], ["O", 0.7539, 0.5287, 0.949], ["O", 0.065, 0.0857, 0.5591], ["N", 0.2627, 0.8596, 0.9524], ["O", 0.2141, 0.9744, 0.502], ["O", 0.5055, 0.7597, 0.7726], ["Si", 0.7361, 0.3868, 0.736], ["Al", 0.381, 0.7271, 0.5416], ["O", 0.5432, 0.578, 0.8219], ["Si", 0.4694, 0.3568, 0.9237], ["Si", 0.6828, 0.0292, 0.8416], ["O", 0.273, 0.6704, 0.7198], ["O", 0.7363, 0.4153, 0.7919], ["Al", 0.7639, 0.7631, 0.8488], ["N", 0.1109, 0.5109, 0.5848], ["Al", 0.4862, 0.2558, 0.7573], ["O", 0.7739, 0.8497, 0.6557], ["O", 0.6022, 0.3353, 0.7366], ["O", 0.7461, 0.4656, 0.8628], ["N", 0.104, 0.737, 0.7811], ["O", 0.0312, 0.9306, 0.9223], ["N", 0.4726, 0.0932, 0.7481], ["Si", 0.203, 0.9429, 0.846], ["O", 0.1917, 0.8532, 0.582], ["N", 0.1386, 0.2695, 0.6075], ["Si", 0.8966, 0.4151, 0.5198], ["N", 0.2796, 0.3958, 0.5521], ["N", 0.2694, 0.214, 0.4974], ["O", 0.9142, 0.762, 0.8688], ["O", 0.9987, 0.4244, 0.9187], ["O", 0.8265, 0.7921, 0.9539], ["Al", 0.279, 0.5081, 0.5954], ["N", 0.651, 0.6763, 0.5865], ["N", 0.1489, 0.1156, 0.9727], ["N", 0.657, 0.6976, 0.8872], ["O", 0.1472, 0.2451, 0.6892], ["Al", 0.608, 0.4301, 0.832], ["N", 0.3886, 0.2579, 0.8938], ["O", 0.5117, 0.8093, 0.5351], ["O", 0.7691, 0.9249, 0.8633], ["O", 0.0603, 0.701, 0.9424], ["O", 0.2623, 0.7481, 0.5056], ["Si", 0.8817, 0.756, 0.66], ["O", 0.1274, 0.2125, 0.7747], ["Si", 0.5455, 0.1458, 0.5199], ["O", 0.6312, 0.1051, 0.9794], ["O", 0.4263, 0.6966, 0.6655], ["N", 0.3146, 0.6259, 0.8029], ["Al", 0.1821, 0.0892, 0.6908], ["O", 0.1489, 0.5979, 0.4425], ["O", 0.0021, 0.8264, 0.527], ["Al", 0.2673, 0.6703, 0.8556], ["Al", 0.3846, 0.0912, 0.8879], ["Al", 0.7037, 0.4119, 0.9166], ["Al", 0.4306, 0.0027, 0.7946], ["Si", 0.652, 0.7759, 0.5442], ["Al", 0.5112, 0.6364, 0.618], ["Si", 0.4529, 0.6268, 0.7821], ["O", 0.8409, 0.2823, 0.7367], ["Si", 0.8482, 0.4563, 0.8248], ["N", 0.858, 0.6113, 0.6341], ["N", 0.0032, 0.4345, 0.6554], ["Si", 0.2969, 0.0785, 0.52], ["O", 0.2146, 0.8197, 0.6622], ["N", 0.7498, 0.7547, 0.7906], ["O", 0.0348, 0.1285, 0.4745], ["O", 0.742, 0.1174, 0.8074], ["O", 0.9411, 0.0686, 0.7548], ["O", 0.646, 0.8906, 0.7267], ["Si", 0.9467, 0.3111, 0.8922], ["O", 0.5453, 0.0172, 0.6619], ["N", 0.5155, 0.2723, 0.6458], ["O", 0.7381, 0.0987, 0.7109], ["N", 0.625, 0.1333, 0.4745], ["O", 0.6484, 0.6489, 0.0004], ["Si", 0.1322, 0.3686, 0.5623], ["O", 0.4387, 0.0452, 0.5096], ["O", 0.2305, 0.5276, 0.9418], ["O", 0.1243, 0.5892, 0.8637], ["O", 0.5111, 0.3133, 0.8136], ["Si", 0.5345, 0.6179, 0.8762], ["Al", 0.8647, 0.4907, 0.6779], ["Si", 0.9755, 0.515, 0.6077], ["N", 0.8677, 0.4896, 0.5679], ["N", 0.7354, 0.7336, 0.5019], ["Al", 0.7625, 0.055, 0.5738], ["O", 0.6585, 0.4465, 0.6004], ["O", 0.4087, 0.3814, 0.971], ["N", 0.1741, 0.8055, 0.8711], ["Al", 0.1509, 0.8511, 0.5284], ["O", 0.6288, 0.1093, 0.8793], ["O", 0.3871, 0.8974, 0.7085], ["O", 0.8107, 0.283, 0.9118]]}, "definitions": "The barrier for holes is the channel's valence edge less the insulator's, and that for electrons is the insulator's conduction edge less the channel's. By our own rule, the glass's valence edge passes over one filled level for every 20 anions, which in oxides usually puts it 0.2 to 0.7 eV under the highest, and with nitrogen can put it further. Its conduction edge passes over up to as many empty levels that are spread over fewer than ten atoms.", "run_times": ["r²SCAN and HSE06 on the channel's crystal in our DFT code (8 atoms): 49 s on 16 vCPUs (AMD EPYC).", "melt, quench and vibrations of the glass with PET-MAD, 6 runs (126 atoms): 1,967 to 2,327 s each on 4 vCPUs (Intel Xeon).", "r²SCAN relaxation of the glass in our DFT code, 6 runs (126 atoms): 115 to 253 s each on 16 vCPUs (AMD EPYC, Intel Xeon).", "levels of the glass in our DFT code, once with HSE06 and twice with dielectric-dependent PBE0, 6 runs (126 atoms): 173 to 290 s each on 16 vCPUs (AMD EPYC, Intel Xeon).", "melt and quench of the insulator on the channel with PET-MAD, 10 runs (250 atoms): 759 to 1,618 s each on 16 vCPUs (AMD EPYC, Intel Xeon).", "r²SCAN relaxation of the stack in our DFT code, 10 runs (250 atoms): 157 to 371 s each on 16 vCPUs (AMD EPYC, Intel Xeon)."]}